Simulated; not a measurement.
{"formula": "Y5AgSe8", "space_group": "F-43m", "property": "refractive index and optical absorption", "method": {"name": "r²SCAN+rVV10 by independent particles, moved to HSE06's gap, without excitons, local fields, phonons or spin–orbit coupling", "program": "dft", "known_error": "In our tests on 54 crystals with direct gaps over 1.2 eV, it missed the refractive index measured below the gap by 3% on average, while Abbe numbers were about a quarter too high, and absorption near the edge was often only half the measured."}, "notes": ["The onsets share the error of HSE06's gap. In our tests on 80 compounds of Cu or Ag, HSE06 missed the measured gap by 0.35 eV on average, and was usually too narrow.", "The remaining notes are on the crystal's structure and ground state.", "r²SCAN+rVV10 puts Cu's and Ag's filled d levels too high, so such a compound's gap is typically 0.6 to 1.1 eV too narrow, and can close."], "caution": "Some of these results are doubtful; see the notes after them.", "values": {"refractive_index_at_long_wavelengths": 2.44, "electronic_permittivity": 5.97, "refractive_index_at_589_nm": 2.63, "abbe_number": null, "onset_of_direct_absorption_at_1_per_μm_eV": 2.68, "onset_above_band_gap_eV": 0.14, "onset_of_direct_absorption_at_10_per_μm_eV": 3.48, "direct_absorption_at_589_nm_per_μm": 0, "efficiency_of_an_ideal_solar_cell_0.5_μm_thick_by_direct_absorption_percent": 8.3}, "structure": {"cell": {"a": 11.756}, "sites": [["Ag", "4a", 0, 0, 0], ["Y", "4c", 0.25, 0.25, 0.25], ["Y", "16e", 0.6296, 0.6296, 0.6296], ["Se", "16e", 0.3836, 0.3836, 0.3836], ["Se", "16e", 0.8691, 0.8691, 0.8691]], "relaxed_in": "r²SCAN+rVV10", "starting_structure": "a calculated one from the Alexandria database"}, "ground_state": {"method": "r²SCAN+rVV10", "program": "dft", "energy_above_hull_meV_per_atom": 64, "magnetic_order": "none"}, "notes_on_the_results": {"notes": ["Every transition is moved up by 0.53 eV, which makes the least direct gap 2.53 eV, as in HSE06. That is also its band gap.", "The transition across r²SCAN+rVV10's least direct gap, at Γ, is forbidden or nearly so: its Kane energy 2|p|²/m is under 0.01 eV. The first transition at that point whose mean Kane energy is 1 eV or more lies 0.94 eV higher.", "Up to 10 eV, the mean ε₂, smoothed, has peaks of 9.9 at 3.9 eV, 7.2 at 5.5 eV and 7.9 at 6.8 eV.", "The index rises by 0.1963 from 656 to 486 nm, for an Abbe number of 8.3, which doesn't count, since the crystal absorbs at or near those wavelengths.", "Sunlight (AM1.5G) offers 5.8 mA/cm² above the band gap of 2.53 eV, of which a film 500 nm thick on a mirror, with no reflection at its front, absorbs 4.1. With only the radiative loss of a perfect absorber with that gap, a film's efficiency would be 8.3%.", "Spin–orbit coupling, which is left out, narrows the band gap by 0.08 eV, and may move the onsets by as much.", "The remaining notes are on the crystal's structure and ground state.", "Another structure of this formula, one built by analogy in space group I-4, lies 25 meV per atom below the crystal."]}, "run_times": {"this_property": ["HSE06 single point with band energies (14 atoms, 3×3×3 k-mesh, bands at 3 k-points): 60 s on 16 vCPUs (AMD EPYC).", "r²SCAN+rVV10 single point with independent-particle optics, 2 runs (14 atoms, 4×4×4 k-mesh): 46 s (1 k-point for the optics, 52 empty bands) and 5.1 min (97 empty bands) on 4 vCPUs (AMD EPYC).", "Together these used 39 vCPU-minutes."]}}